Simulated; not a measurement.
{"subject": "Diffusion of one Ti adatom on monolayer MoTe₂", "series": ["Adatoms on monolayer MoTe₂, in which the adatom changes", "Ti adatoms on free-standing monolayers, in which the monolayer changes"], "substrate": "The cell has Mo₁₆Te₃₂ and one adatom, in 14.16 × 14.16 Å at 60°, and is 19.1 Å high. The sheet is free-standing, with no atom held, and its unstrained r²SCAN+rVV10 lattice constant is 3.540 Å. The clean slab was relaxed in each semilocal method, also from one random shake, which found nothing lower by over 0.02 eV.", "method": {"r²SCAN+rVV10": "Plane-wave PAW in the DFT code, with a cutoff of 450 eV (the middle of a smooth one), 2 × 2 k-points centred on Γ, Gaussian smearing of 0.01 eV extrapolated to zero, and a dipole correction. Spin is collinear, with a free moment. Each site and saddle is converged to 0.03 eV/Å on DFT's own forces, and each saddle's DFT curvature along its path is negative or nearly zero, unless a doubt says otherwise. Forces had an SCF tolerance of 1e-6 eV an atom, which is looser than the default. Each energy had the default, and the program's search for lower electronic states.", "rev-vdW-DF2": "Converged in the same way at its own lattice constant (-0.0%), with a cutoff of 420 eV. Its points began at r²SCAN+rVV10's, and it had no search of its own for other sites or paths.", "PBEsol": "Converged in the same way at its own lattice constant (-1.4%), with a cutoff of 420 eV. Its points began at r²SCAN+rVV10's, and it had no search of its own for other sites or paths.", "HSE06+D3(BJ)": "Single points on r²SCAN+rVV10's structures, at 420 eV, with the search for lower electronic states. D3 has its published weights, under which its coefficients can jump along a path, so the barriers are HSE06's without it. Only each route's highest saddle was repeated.", "search": "The learned potential PET-MAD-S v1.6.0 and then PET-OMat-S v1.0.0, corrected to this case's 21 r²SCAN+rVV10 points, proposed the structures. From 8 unlike places it found 2 sites and traced 2 paths between sites. Exchange with the surface's atoms isn't covered. Every energy here is DFT's, but which sites a saddle joins, and the stability of each point in other directions, rest on that corrected potential.", "left_out": "The energies have no zero-point or thermal part, and no spin–orbit coupling. The cell is neutral, and the surface has no defects but those named."}, "known_errors": ["Against 87 measured barriers on flat faces, mostly of metals, r²SCAN+rVV10's median error is 26% (0.08 eV), more often too high than too low, which misses our mark of 20%. Between cases that share an adatom or a substrate and differ by over 0.1 eV, it has the right order in 169 of 186 pairs, with a mean error of 47% of the mean difference. The measurements have errors too, and those of different laboratories sometimes differ severalfold. Only 9 of them aren't on metals (Ge(001), Si(001), TiO2(110), graphene), and there the median error is 31% (0.09 eV), or 26% in PBEsol.", "Against 26 measured adsorption energies of metal atoms, nearly all on metals, r²SCAN+rVV10's median error is 26% (0.53 eV; always guessing the measured median gives 15%), and it binds too strongly in 21. That misses our mark of 10%.", "A harder search from other starts, begun on another potential, was made for 10 random cases of this sort. It changed 1 of 8 barriers by over 0.03 eV (+0.03 eV), and 1 more had a value in only one of the searches. Rearranged structures are only met by chance, and it met one over 0.1 eV below the usual search's lowest in none of those cases. In one its lowest site was 0.4 eV (15%) higher.", "In 5 random cases on sheets, a wider cell changed barriers by a mean of 0.01 eV (2% of their mean size) and at most 0.02 eV, and adsorption energies by a mean of 0.03 eV (1% of their mean size) and at most 0.08 eV. In 1 case the larger cell gave no barrier."], "meanings": "An adsorption energy is from the clean slab and the free atom, and is negative where the atom binds. A barrier for hopping is the highest saddle on the lowest route that was found from the adatom's lowest site to a copy of it, less that site's energy. A structure counts as rearranged, and not as a site, if an atom of the slab has left its place, or if the adatom lies over 2 Å below where it would touch the slab from above (by covalent radii).", "energies_eV": {"barrier for hopping, in the easiest direction": {"r²SCAN+rVV10": 0.381, "HSE06": 0.414}, "adsorption energy": {"r²SCAN+rVV10": -1.816, "HSE06+D3(BJ)": -1.977}}, "agreement_between_methods": ["The barrier for hopping spans 0.204 eV among these 4 methods, or 44% of their mean size.", "The adsorption energy spans 0.561 eV among these 4 methods, or 27% of their mean size.", "They agree on the sign of each energy that more than one of them gives."], "rates_per_second": {"about": "At 25, 100, 250 and 400 °C, for crossing one copy of that saddle from the site that its barrier counts from, by transition-state theory with no tunnelling or recrossing. Every method takes r²SCAN+rVV10's prefactors, which treat the adatom alone, on a held slab, as a quantum harmonic oscillator. The prefactors haven't been checked against measurements, and an error of 0.1 eV in a barrier changes a rate 49-fold at 25 °C and 5.6-fold at 400 °C.", "hopping, in the easiest direction": {"prefactor": "5.8e12, 5.7e12, 5.6e12, 5.6e12 (from vibrations of 3.8, 4.5 and 5.0 THz at the site, and 3.7 and 4.1 THz across the saddle)", "r²SCAN+rVV10": "2.1e6, 4.1e7, 1.2e9, 7.9e9", "rev-vdW-DF2": "1.0e5, 3.6e6, 2.1e8, 2.1e9", "PBEsol": "7.5e2, 7.2e4, 1.3e7, 2.3e8", "HSE06": "5.8e5, 1.5e7, 5.8e8, 4.5e9", "fastest_over_slowest": "2.8e3, 5.7e2, 92, 34"}}, "routes_in_r²SCAN+rVV10": {"barrier for hopping, in the easiest direction": "Routes of this height span the whole plane. On the corrected potential one of them has 2 moves, of 2.1 and 2.1 Å, and advances by (1.8, -3.1) Å."}, "sites_and_saddles_in_r²SCAN+rVV10": {"lowest site": {"place": "the site above Mo", "nearest_neighbours_A": "1 Te at 2.71, 2 Te at 2.72, 1 Mo at 3.40", "height_over_the_clean_slab's_outermost_atom_A": 1.68, "most_displaced_atom_of_the_slab": "Te, by 0.16 Å", "adatom's_Bader_charge_e": 0.88, "adatom's_Hirshfeld_moment_muB": 2.39, "cell's_moment_muB": 4.0, "highest_filled_and_lowest_empty_level_at_the_sampled_k_points_from_the_vacuum_eV": {"r²SCAN+rVV10": [-3.71, -3.43], "HSE06+D3(BJ)": [-3.7, -3.08]}, "atoms_around_the_adatom_A": "Ti 0.00 0.00 0.00; Te 1.87 1.08 -1.64; Te -1.88 1.02 -1.68; Te -0.06 -2.14 -1.68; Mo 0.01 0.00 -3.40; Te -0.03 4.08 -1.66; Te 3.52 -2.07 -1.66"}, "saddle of the hop": {"energy_over_the_lowest_site_eV": 0.381, "place": "0.6 Å from a hexagon's centre", "nearest_neighbours_A": "2 Te at 2.73, 1 Te at 3.22", "height_over_the_clean_slab's_outermost_atom_A": 1.93, "most_displaced_atom_of_the_slab": "Te, by 0.12 Å", "adatom's_Bader_charge_e": 0.72, "adatom's_Hirshfeld_moment_muB": 2.7, "cell's_moment_muB": 4.0, "highest_filled_and_lowest_empty_level_at_the_sampled_k_points_from_the_vacuum_eV": {"r²SCAN+rVV10": [-3.89, -3.57], "HSE06+D3(BJ)": [-3.77, -3.26]}, "adatom's_rough_share_of_the_motion_along_the_path": 0.92, "atoms_around_the_adatom_A": "Ti 0.00 0.00 0.00; Te 1.27 -1.45 -1.93; Te -0.62 1.82 -1.93; Te -2.27 -1.31 -1.88; Mo 1.20 0.69 -3.66; Te 2.99 1.72 -1.89"}, "other site 1": {"energy_over_the_lowest_site_eV": 0.278, "place": "a hexagon's centre", "nearest_neighbours_A": "1 Te at 2.91, 2 Te at 2.92", "height_over_the_clean_slab's_outermost_atom_A": 2.09, "most_displaced_atom_of_the_slab": "Mo, by 0.02 Å", "adatom's_Bader_charge_e": 0.65, "adatom's_Hirshfeld_moment_muB": 2.83, "cell's_moment_muB": 4.0, "highest_filled_and_lowest_empty_level_at_the_sampled_k_points_from_the_vacuum_eV": {"r²SCAN+rVV10": [-3.71, -3.44]}, "atoms_around_the_adatom_A": "Ti 0.00 0.00 0.00; Te 1.75 -1.01 -2.10; Te -0.01 2.02 -2.10; Te -1.76 -1.01 -2.10; Mo 1.78 1.03 -3.90; Mo -0.01 -2.06 -3.90; Mo -1.79 1.03 -3.90"}}, "clean_surface": {"band_edges_on_a_Γ_centred_3x3_mesh_from_the_vacuum_eV": {"r²SCAN+rVV10": [-5.07, -3.9], "HSE06+D3(BJ)": [-5.21, -3.7]}, "the_same_at_the_k_points_of_the_adatom's_runs,_which_can_miss_the_edges": {"r²SCAN+rVV10": [-5.17, -3.78], "HSE06+D3(BJ)": [-5.31, -3.57]}}, "free_atom": {"moment_muB": {"r²SCAN+rVV10": 4.0, "rev-vdW-DF2": 3.5, "PBEsol": 4.0, "HSE06+D3(BJ)": 2.0}, "note": "Each is that method's lowest state, while the real atom has 2 unpaired electrons (by ASE's table)."}, "run_times": ["r²SCAN+rVV10 scan of a sheet's lattice constant in the DFT code (3 atoms): 17 s on 8 vCPUs (AMD EPYC).", "r²SCAN+rVV10 relaxation of a clean slab (48 atoms): 219 s on 16 vCPUs (AMD EPYC).", "search for sites and paths on the learned potential PET-MAD-S v1.6.0 (49 atoms): 82 s on 8 vCPUs (AMD EPYC).", "r²SCAN+rVV10 single points that steer the search in the DFT code, 5 runs (49 atoms): 243 to 594 s each on 16 vCPUs (AMD EPYC 9755, Intel Xeon, Intel Xeon 6975P-C).", "search for sites and paths on the learned potential PET-OMat-S v1.0.0, corrected to the DFT points so far, 3 runs (49 atoms): 69 to 125 s each on 8 vCPUs (AMD EPYC, Intel Xeon).", "r²SCAN+rVV10 points that settle a minimum, and its search for lower states, in the DFT code, 2 runs (49 atoms): 750 to 1,850 s each on 16 vCPUs (AMD EPYC, Intel Xeon).", "r²SCAN+rVV10 points that settle a saddle, and its search for lower states, in the DFT code (49 atoms): 1,321 s on 16 vCPUs (Intel Xeon).", "r²SCAN+rVV10 single point of a clean slab, with the search for lower states, in the DFT code (48 atoms): 441 s on 16 vCPUs (Intel Xeon).", "r²SCAN+rVV10 states of a free atom in the DFT code (1 atoms): 146 s on 8 vCPUs (AMD EPYC).", "r²SCAN+rVV10 single point of a clean slab, for its band edges, in the DFT code (48 atoms): 10 s on 32 vCPUs (Intel Xeon).", "r²SCAN+rVV10 single points for the adatom's vibrations in the DFT code, 2 runs (49 atoms): 665 to 784 s each on 16 vCPUs (AMD EPYC 9755, Intel Xeon 6975P-C).", "rev-vdW-DF2 scan of a sheet's lattice constant in the DFT code (3 atoms): 22 s on 8 vCPUs (AMD EPYC).", "rev-vdW-DF2 relaxation of a clean slab, 2 runs (48 atoms): 20 to 241 s each on 16 vCPUs (Intel Xeon 6975P-C, Intel Xeon Platinum 8488C).", "rev-vdW-DF2 single point of a clean slab, with the search for lower states, in the DFT code (48 atoms): 79 s on 16 vCPUs (AMD EPYC).", "rev-vdW-DF2 states of a free atom in the DFT code (1 atoms): 72 s on 8 vCPUs (AMD EPYC).", "rev-vdW-DF2 points that settle a minimum, and its search for lower states, in the DFT code, 2 runs (49 atoms): 143 to 631 s each on 16 vCPUs (AMD EPYC).", "rev-vdW-DF2 points that settle a saddle, and its search for lower states, in the DFT code (49 atoms): 6,079 s on 16 vCPUs (Intel Xeon).", "PBEsol scan of a sheet's lattice constant in the DFT code (3 atoms): 17 s on 8 vCPUs (AMD EPYC).", "PBEsol relaxation of a clean slab, 2 runs (48 atoms): 15 to 191 s each on 16 vCPUs (AMD EPYC, Intel Xeon).", "PBEsol single point of a clean slab, with the search for lower states, in the DFT code (48 atoms): 82 s on 16 vCPUs (Intel Xeon).", "PBEsol states of a free atom in the DFT code (1 atoms): 24 s on 8 vCPUs (AMD EPYC).", "PBEsol points that settle a minimum, and its search for lower states, in the DFT code, 2 runs (49 atoms): 192 to 402 s each on 16 vCPUs (AMD EPYC).", "PBEsol points that settle a saddle, and its search for lower states, in the DFT code (49 atoms): 1,466 s on 16 vCPUs (AMD EPYC).", "HSE06+D3(BJ) single point of a clean slab, with the search for lower states, in the DFT code (48 atoms): 46 s on one H100.", "HSE06+D3(BJ) states of a free atom in the DFT code (1 atoms): 34 s on 8 vCPUs (AMD EPYC).", "HSE06+D3(BJ) single point of a clean slab, for its band edges, in the DFT code (48 atoms): 9 s on one H100.", "HSE06+D3(BJ) single points, with the search for lower states, in the DFT code (49 atoms): 382 s on one H100."]}